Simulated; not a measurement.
{"formula": "Ti6Ga2P", "space_group": "P-62m", "property": "relaxed structure and formation energy", "method": {"name": "r²SCAN", "program": "dft", "known_error": "On alloys and other crystals with few anions or none in our tests, it missed measured formation enthalpies by 0.05 eV per atom and volumes by 1.5% on average. Its competing phases and elements may have used any of our builds. Put on one zero, their energies agreed within 0.13 meV per atom in nine of ten, but about one magnetic run in fifty ended in another state."}, "notes": ["A learned potential took the relaxation's first steps, and DFT finished it. No distortion of lower symmetry was looked for, except any that an order of spins or orbitals brings, so the crystal may be unstable against one.", "The hull is built from a list of measured and predicted phases of these elements, in the same method. Most of those were relaxed by a learned potential and then loosely by DFT, which in a few left the potential's cell as it was.", "In our tests the cohesive energies of 22 transition metals missed by 0.4 eV per atom on average, and a compound carries its elements' errors in proportion.", "The states at the Fermi level are averaged over about 0.1 eV.", "A label such as Ti1 counts that element's sites, in the structure's order.", "Our list of phases has no other structure of this formula, so none was compared."], "structure": {"cell": {"a": 6.937, "c": 3.429}, "sites": [["Ti", "3f", 0.2531, 0, 0], ["Ti", "3g", 0.6091, 0, 0.5], ["Ga", "2c", "1/3", "2/3", 0], ["P", "1b", 0, 0, 0.5]], "relaxed_in": "r²SCAN", "before_relaxation": {"source": "a calculated one from the Open Quantum Materials Database", "space_group": "P-62m", "cell": {"a": 6.95, "c": 3.429}, "sites": [["Ti", "3f", 0.2533, 0, 0], ["Ti", "3g", 0.6108, 0, 0.5], ["Ga", "2c", "1/3", "2/3", 0], ["P", "1b", 0, 0, 0.5]]}}, "values": {"formation_energy_eV_per_atom": -0.715, "energy_above_hull_meV_per_atom": 0, "cohesive_energy_eV_per_atom": 4.85, "band_gap_eV": 0.0, "states_at_fermi_level_per_eV_per_atom": 0.68, "unenhanced_sommerfeld_coefficient_mJ_per_K2_per_mol_of_atoms": 1.61, "density_g_per_cm3": 5.32, "volume_Å3_per_atom": 15.88, "magnetic_order": "none", "dimensions_of_bonding": 3, "is_polar": false, "nearest_neighbours_Å": {"Ti–P": 2.45, "Ti–Ga": 2.63}, "neighbours": {"Ti1": "2 P at 2.45 Å, 2 Ga at 2.63 Å and 10 Ti (8 at 2.93 to 3.04 and 2 at 3.43 Å)", "Ti2": "1 P at 2.71 Å, 4 Ga at 2.74 Å and 8 Ti (4 at 2.93, 2 at 3.01 and 2 at 3.43 Å)", "Ga": "9 Ti (3 at 2.63 and 6 at 2.74 Å)", "P": "9 Ti (6 at 2.45 and 3 at 2.71 Å) [PTi₉ tricapped trigonal prism]"}, "shortest_distances_of_other_pairs_Å": {"Ga–Ga": 3.43}, "lowest_mixture_of_other_formulas": [{"formula": "Ti5Ga3", "space_group": "I4/mcm", "share_of_atoms": 0.593, "formation_energy_eV_per_atom": -0.507, "structure_is_from": "the Materials Project"}, {"formula": "Ti3P", "space_group": "P4_2/n", "share_of_atoms": 0.296, "formation_energy_eV_per_atom": -0.927, "structure_is_from": "the Materials Project"}, {"formula": "Ti2P", "space_group": "Pnma", "share_of_atoms": 0.111, "formation_energy_eV_per_atom": -1.165, "structure_is_from": "OQMD"}], "energy_above_that_mixture_meV_per_atom": -10}, "notes_on_the_results": {"notes": ["The formation energy is relative to ω-Ti (lower in r²SCAN than its usual form), α-Ga and black P (measured enthalpies usually start from red P or else from white P, which lies higher).", "The relaxed crystal is itself among the listed phases, one from OQMD.", "No lower state came from starting with parallel or opposed spins."]}, "run_times": {"relaxation_and_ground_state": ["The learned potential PET-MAD, first guess at the structure, which DFT may not use (9 atoms): 11 s on 4 vCPUs (Intel Xeon).", "r²SCAN single point, 12 runs: from 4 s (9 atoms, 250 k-points, light settings) to 66 s (9 atoms, 250 k-points, spin-polarised, light settings) on 4 vCPUs, summing to 4.4 min.", "r²SCAN relaxation (9 atoms, 297 k-points, 7 steps): 15 s on 4 vCPUs (AMD EPYC 9R45).", "r²SCAN single point with band energies (9 atoms, 432 k-points, bands at 158 k-points): 37 s on 4 vCPUs (Intel Xeon Platinum 8488C).", "Together these used 22 vCPU-minutes."]}}